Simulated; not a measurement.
{"formula": "Cs2Th(BO3)2", "space_group": "R-3m", "property": "Bader charges", "method": {"name": "r²SCAN, with Bader's analysis of the density", "program": "our DFT code", "known_error": "In our tests on over 100 crystals, our DFT code's and VASP's mean charges of an element differed by 0.01 e in the median, and by about 0.3 e at most, in perchlorates, where our DFT code's match a calculation with all the electrons."}, "notes": ["A Bader charge is not an oxidation state: in a salt it's usually smaller, and in an alloy it also counts how the atoms share the space.", "Our own script averages the atoms' charges, and gives any maximum of the density on a bond between two like atoms of a non-metal or metalloid to those atoms.", "The values leave out spin–orbit coupling.", "The remaining notes are on the crystal's structure and ground state.", "The gap in r²SCAN is typically 20 to 30% too narrow, by our tests."], "structure": {"cell": {"a": 5.666, "c": 20.616}, "sites": [["Cs", "6c", 0, 0, 0.2111], ["Th", "3a", 0, 0, 0], ["B", "6c", 0, 0, 0.3983], ["O", "18h", 0.141, 0.859, 0.6014]], "relaxed_in": "r²SCAN", "starting_structure": "a calculated one, made by putting other elements into a structure from the Materials Project or the Crystallography Open Database and relaxing it with the learned potential PET-OMat"}, "values": {"mean_charges_e": {"Cs": 0.86, "Th": 2.84, "B": 2.4, "O": -1.56}, "mean_basin_volumes_Å3": {"Cs": 32.6, "Th": 18.3, "B": 1.8, "O": 17.3}}, "ground_state": {"method": "r²SCAN", "program": "our DFT code", "energy_above_hull_meV_per_atom": 25, "magnetic_order": "none"}, "run_times": {"this_property": ["Our DFT code, r²SCAN single point with Bader charges (11 atoms, 245 k-points): 23 s on 4 vCPUs (Intel Xeon)."]}}